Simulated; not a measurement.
{"formula": "YZn3Si", "space_group": "I4mm", "property": "phonon-limited electrical resistivity", "method": {"name": "Harmonic phonons and their coupling to the electrons by linear response in r²SCAN, without spin–orbit coupling, and then the Boltzmann equation, whose result our own script scales to the converged plasma energy", "program": "dft", "known_error": "In our tests it gave 0.35 to 1.6 times the measured resistivities of 37 compounds, and typically 0.85 times."}, "notes": ["The mesh of phonons stands for a supercell 11 Å wide. The electrons' smearing of 0.4 eV, with which the phonons were calculated, can hide a weak charge-density wave. For the sums over the Fermi surface, the phonons and their coupling were interpolated onto a much denser mesh.", "The resistivity that is given without an axis is the inverse of the conductivity's mean over directions, the mean free path is a mean too, and the plasma energy a root mean square.", "In our tests on 20 superconductors, λ in r²SCAN was typically 1.5 times the value inferred from experiment."], "caution": "Some of these results are doubtful; see the notes after them.", "structure": {"cell": {"a": 4.011, "c": 10.675}, "sites": [["Y", "2a", 0, 0, 0], ["Zn", "2a", 0, 0, 0.3805], ["Zn", "4b", 0, 0.5, 0.2429], ["Si", "2a", 0, 0, 0.6014]], "relaxed_in": "r²SCAN", "starting_structure": "a guess, made by putting other elements into another crystal's structure, and relaxing or resizing it with learned potentials"}, "values": {"resistivity_300K_microohm_cm": 14, "resistivity_by_axis_300K_microohm_cm": {"a": 12, "c": 27}, "resistivity_rise_300K_percent_per_K": 0.36, "resistivity_77K_microohm_cm": 2.3, "resistivity_of_8nm_wire_along_best_of_three_axes_300K_microohm_cm": 33, "current_weighted_mean_free_path_300K_nm": 17, "drude_lifetime_300K_fs": 20, "electronic_thermal_conductivity_by_wiedemann_franz_300K_W_per_m_K": 51, "plasma_energy_eV": 4.2, "plasma_energy_by_axis_eV": {"a": 4.7, "c": 2.9}, "root_mean_square_fermi_speed_1e6_m_per_s": 0.8, "states_of_both_spins_at_fermi_level_per_eV_per_atom": 0.18, "electron_phonon_coupling_lambda": 0.2, "transport_electron_phonon_coupling": 0.22, "phonon_energy_below_which_half_of_the_transport_coupling_lies_meV": 15, "phonon_energy_below_which_half_of_the_resistivity_at_77K_lies_meV": 13}, "ground_state": {"method": "r²SCAN", "program": "dft", "energy_above_hull_meV_per_atom": 0, "magnetic_order": "none"}, "notes_on_the_results": {"notes": ["In μΩ cm, the resistivity is 1207 times the transport coupling, λ_tr, over the square of the plasma energy in eV, times 0.95 for how fully 300 K excites the phonons, and times 1.00 for the rest: the current favours the states that scatter least, and the bands change within kT of the Fermi level. The rise with temperature and the value at 77 K are by Ziman's formula, which at 77 K lay 10 to 80% above the full Boltzmann equation in our tests.", "The wire is a square one along a, the best of three directions at right angles, whose walls scatter every electron diffusely. Wires in other directions may differ: in our two tests on cubic metals, they gave up to 7% more in NiAl, and about twice as much in ReO₃.", "The mean free path isn't scaled to the converged plasma energy, and its convergence with the mesh for the Fermi surface wasn't checked. With an eighth of the points on the mesh for the Fermi surface, the resistivity comes out 2% lower, and changes by up to 2% along single directions, and the wire's differs by 1%. The full mesh's density of states is within 3% of the converged one. The phonons' own mesh wasn't refined. At q = (0.5, 0, 0.5) in the reciprocal axes of the cell that is given, where a distortion would double the primitive cell, the phonons are merely interpolated, so an instability there could be missed."]}, "run_times": {"this_property": ["r²SCAN single point, 2 runs (5 atoms): 4 s (128 k-points) and 11 s (972 k-points) on 4 vCPUs (Intel Xeon).", "r²SCAN relaxation (5 atoms, 512 k-points, 4 steps): 11 s on 4 vCPUs (Intel Xeon).", "r²SCAN DFPT electron–phonon coupling with its ground state, Boltzmann resistivity and Eliashberg equations (5 atoms, 432 k-points, 16-point q-mesh, 8,192-point fine k- and q-mesh): 33 min on 16 vCPUs (AMD EPYC).", "Together these used 8.8 vCPU-hours."]}}